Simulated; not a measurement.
{"formula": "Li3AuS2", "space_group": "Ibam", "property": "Bader charges", "method": {"name": "r²SCAN, with Bader's analysis of the density", "program": "our DFT code", "known_error": "In our tests on over 100 crystals, our DFT code's and VASP's mean charges of an element differed by 0.01 e in the median, and by about 0.3 e at most, in perchlorates, where our DFT code's match a calculation with all the electrons."}, "notes": ["A Bader charge is not an oxidation state: in a salt it's usually smaller, and in an alloy it also counts how the atoms share the space.", "Our own script averages the atoms' charges, and gives any maximum of the density on a bond between two like atoms of a non-metal or metalloid to those atoms.", "The values leave out spin–orbit coupling.", "The remaining notes are on the crystal's structure and ground state.", "The gap in r²SCAN is typically 20 to 30% too narrow, by our tests.", "With spin–orbit coupling a gap in r²SCAN is usually too narrow, so it needn't be nearer the real one than the gap without."], "caution": "The crystal's structure or ground state is in some doubt; see the notes after the results.", "structure": {"cell": {"a": 5.786, "b": 11.268, "c": 6.295}, "sites": [["Li", "4a", 0, 0, 0.25], ["Li", "8g", 0, 0.2723, 0.25], ["Au", "4d", 0.5, 0, 0], ["S", "8j", 0.2069, 0.1411, 0]], "relaxed_in": "r²SCAN", "starting_structure": "a measured one from the Crystallography Open Database"}, "values": {"mean_charges_e": {"Li": 0.89, "Au": -0.07, "S": -1.3}, "mean_basin_volumes_Å3": {"Li": 3.6, "Au": 27.2, "S": 32.2}}, "ground_state": {"method": "r²SCAN", "program": "our DFT code", "energy_above_hull_meV_per_atom": 0, "magnetic_order": "none"}, "notes_on_the_results": {"notes": ["The remaining notes are on the crystal's structure and ground state.", "Learned potentials relaxed some other structures of this formula and put them higher, and DFT didn't calculate them, so one may still be lower."]}, "run_times": {"this_property": ["Our DFT code, r²SCAN single point with Bader charges (12 atoms, 200 k-points): 15 s on 4 vCPUs (AMD EPYC)."]}}